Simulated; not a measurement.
{"film": "amorphous In–Ga–Zn oxide (In:Ga:Zn = 2:1:1)", "defect": "one added H", "method": "Plane-wave PAW DFT in VASP 6.6.1, with the potentials In_d, Ga_d_GW, Zn, O and H, at 450 eV, in a periodic amorphous cell of about 72 metal atoms, made self-consistent at the one k-point (¼, ¼, ¼). Each run begins with a rough one in PBEsol, which in a charged cell gives a BRMIX warning, as it starts from neutral atoms. Every run is a single point at a structure that r²SCAN relaxed in our DFT code, in a cell that a learned potential had quenched. A defect's structure is a minimum from a search about one site. It needn't be the lowest there, nor its charge the stable one. The cell has one defect for about 100 O, and a uniform background cancels any charge. Its O are matched to the perfect film's by the least movement, which also names any vacant site, and a distance from the defect is from the nearest of that site and its H. r²SCAN and LAK are meta-GGAs, and HSE06 is a screened hybrid. A shift is a core electron's binding energy, as XPS sees it, less its element's mean in the perfect cell. An initial-state shift has no hole, and is that of the depth of r²SCAN's 1s level, for the metals too. A shift with the hole comes from the cost in total energy of taking an electron from one atom's O 1s, In 3d, Ga 2p or Zn 2p shell and out of the cell, while the valence electrons relax, without spin, and the atoms and the other core electrons are held. That cost less the 1s level's depth is set against its mean over eight O, or two atoms of that metal, drawn at random from the perfect cell, and the difference is added to the initial-state shift. A defect's cell is aligned with the perfect one on the levels of the half of the atoms that lie furthest from the defect. The atoms described are any hydroxyl's O, the nearest metal to any H on metal and, where electrons are trapped, the nearby metal or pair of metals whose spheres gain most s electrons in r²SCAN. Beside an H, those must also match the metals that hold the electrons in our DFT code. If that leaves no O or no metal, the most changed one is added, which is that within 4 Å whose 1s level the defect moves most, up or down. In, Ga and Zn count as bonded to O within 2.65, 2.35 and 2.5 Å, and to H within 2.45, 2.2 and 2.25, and H to O within 1.3.", "film's_making": "The film is modelled by 8 cubic, periodic and stoichiometric cells of 171 atoms, with no surface and no hydrogen of their own. A learned potential cooled each from a melt, at 10 K/ps from 1,900 to 700 K, at no pressure. r²SCAN relaxed the cells to zero pressure, though a cube keeps a shear stress of about 1 GPa, and aged them: it put a vacancy (neutral, and +2) or a proton at each O, or a hydride beside each metal atom, relaxed, undid that and relaxed again, and kept any form that was over 0.04 eV lower with no O–O or metal–metal bond. A wider search can still find lower ones. A sputtered or ALD film isn't made so, and its structure may differ.", "known_errors": "An initial-state shift can have the wrong sign beside a defect: in our first 450 or so defects, r²SCAN's hole added 0.4 to 1.0 eV at a hydroxyl, and took 0.3 to 1.0 eV from a metal with trapped electrons, 0.2 ± 0.1 from a hydride's metal and 0.1 ± 0.2 from an O beside a vacancy. Beside a charged defect that was alone, with no free carriers, the shifts would be roughly 0.2 eV higher for each positive charge and lower for each negative one, which can be 100% of them, and that isn't added. The few drawn atoms leave the zero of the shifts with a hole unsure by about 0.04 eV, or 8% of a shift of 0.5 eV. In five defects' cells, a cutoff of 600 eV or four k-points moved r²SCAN's shifts by at most 0.01 eV, or 2% of their mean size. Between gases, such shifts were within about 5% of those of PySCF with all electrons, though each metal had only two or three gases. No larger cell was tried, and no second code has repeated a film.", "lab_check": "Against hydroxyls' measured O 1s shifts in eight crystalline hydroxides and oxyhydroxides, r²SCAN's were 14% (0.16 eV) off on average, mostly too small, which passes our bar of 25%. LAK's and HSE06's were 12% off. In amorphous InGaZnO₄, ZnGa₂O₄ and ZnAl₂O₄, seven separations of O 1s from a metal's line, less the same in that metal's own oxide, were 92% (0.23 eV) off in r²SCAN, which misses that bar, though the sources themselves scatter by 0.1 to 0.3 eV. The shifts of metal–metal bonds in GaSe and InSe had the right sign and were 33% too small, but are too few for a test. No shift at a vacancy or a hydride was checked.", "series": "XPS shifts: added H atoms in amorphous In–Ga–Zn oxide (In:Ga:Zn = 2:1:1)", "cell": {"name": "cell 6, site 99", "atoms_with_no_defect": "In36 Ga18 Zn18 O99", "side_Å": 13.0, "film's_density_g/cm³": 6.1}, "charge": "−1", "hydrogen_is": "a hydroxyl", "atoms_within_4_Å_of_the_defect_or_described_below,_by_their_numbers_in_this_cell,_xyz_in_Å": "H 171: 0.00 0.00 0.00; O 83: 0.78 0.58 -0.01; O 99: -0.16 -0.90 -1.82; O 145: -2.17 0.56 -0.13; Ga 36: -1.56 0.35 -1.83; O 84: -0.38 -0.31 2.42; In 33: 1.86 -0.40 -1.68; In 22: 0.75 1.47 2.06; Zn 58: 0.61 2.38 -1.09; O 156: -1.33 -2.32 1.22; In 30: -2.50 -0.61 1.62; Ga 39: 0.26 -2.10 2.25; O 161: 1.85 -2.19 1.29; O 123: -0.88 1.97 -2.36; O 114: 0.52 3.12 0.66; O 152: 2.83 1.08 1.60; O 138: -1.18 2.39 2.67; O 94: 2.14 2.21 -2.22; In 8: -1.14 -2.28 -2.98; In 34: 3.50 -0.91 1.59; O 154: -2.56 -0.64 -3.00; In 17: 4.11 1.15 -0.90", "about_this_form": ["In r²SCAN this form's highest filled level lies over the conduction edge or within 0.3 eV of it, so in a larger cell the band may take its electrons.", "Its H is bonded as at charge +1, and metals nearby trap the two further electrons. Except in Ga-rich films with no In, such forms nearly always lie over their site's form at +1 in HSE06, even with the Fermi level at the conduction edge."], "atoms": [{"line": "O 1s of atom 83", "is": "a hydroxyl's O", "neighbours_(and_how_many_O_each_metal_has)": "Zn at 2.11 Å (4 O), In at 2.22 Å (4 O), In at 2.26 Å (7 O); H at 0.967 Å", "from_the_defect_Å": 0.97, "in_the_perfect_film": "In at 2.07 Å (5 O), In at 2.10 Å (6 O), In at 2.13 Å (6 O), Ga at 2.20 Å (5 O)", "moved_from_there_Å": 2.87, "initial-state_shift_in_r²SCAN_eV": 0.14, "of_which_the_change_from_the_perfect_film_eV": 0.49, "shift_with_the_hole_eV": {"r²SCAN": 0.66, "LAK": 0.73, "HSE06": 0.62}}, {"line": "In 3d of atom 17", "is": "a metal with a share of the trapped electrons", "neighbours": "O at 2.14, 2.16, 2.28 and 2.60 Å; nearest metal In at 2.84 Å", "from_the_defect_Å": 4.36, "in_the_perfect_film": "O at 2.13, 2.16, 2.21, 2.25, 2.28 and 2.32 Å; nearest metal Ga at 3.21 Å", "moved_from_there_Å": 0.91, "s_electrons_gained_in_r²SCAN": 0.22, "initial-state_shift_in_r²SCAN_eV": 0.51, "of_which_the_change_from_the_perfect_film_eV": 0.24, "shift_with_the_hole_eV": {"r²SCAN": -0.24, "LAK": -0.23, "HSE06": -0.31}}, {"line": "In 3d of atom 33", "is": "a metal with a share of the trapped electrons", "neighbours": "O at 2.09, 2.13, 2.21 and 2.22 Å; nearest metal In at 2.84 Å", "from_the_defect_Å": 2.54, "in_the_perfect_film": "O at 2.05, 2.07, 2.14, 2.14 and 2.26 Å; nearest metal Ga at 3.17 Å", "moved_from_there_Å": 0.26, "s_electrons_gained_in_r²SCAN": 0.05, "initial-state_shift_in_r²SCAN_eV": 0.43, "of_which_the_change_from_the_perfect_film_eV": 0.43, "shift_with_the_hole_eV": {"r²SCAN": -0.12, "LAK": -0.15, "HSE06": -0.18}}], "other_atoms_within_4_Å": {"columns": "the atom (and its neighbours), its distance from the defect in Å, its initial-state shift in r²SCAN, and the change in that from the perfect film, in eV", "rows": ["O 99 (In2Ga) 2.04 -0.20 -0.36", "O 145 (InGaZn) 2.25 -0.16 -0.05", "Ga 36 (4 O) 2.43 -0.15 0.01", "O 84 (In2GaZn) 2.47 -0.23 -0.25", "In 22 (7 O, was 6 O) 2.64 -0.11 -0.17", "Zn 58 (4 O) 2.69 -0.11 -0.24", "O 156 (In2Ga) 2.94 -0.01 -0.09", "In 30 (6 O) 3.04 0.03 -0.08", "Ga 39 (5 O, was 4 O) 3.09 0.14 0.00", "O 161 (In2Ga) 3.14 -0.13 -0.02", "O 123 (Ga2Zn) 3.20 0.30 -0.05", "O 114 (In3Zn) 3.24 -0.09 -0.29", "O 152 (In2Zn, was In3Zn) 3.43 -0.36 -0.30", "O 138 (In2Ga) 3.77 -0.27 -0.11", "O 94 (In3Zn) 3.80 -0.24 -0.48", "In 8 (6 O) 3.92 -0.04 -0.14", "In 34 (5 O, was 6 O) 3.95 0.46 0.23", "O 154 (InGaZn) 4.00 -0.18 -0.04"]}, "initial-state_shifts_in_r²SCAN_of_the_cell's_98_O_other_than_a_hydroxyl's": {"mean_change_from_the_perfect_film_of_the_11_within_4_Å_eV": -0.19, "greatest_eV": {"here": 0.85, "at_the_same_sites_in_the_perfect_film": 0.85}, "number_over_+0.8_eV": {"here": 2, "at_the_same_sites_in_the_perfect_film": 1}}, "rough_addition_to_the_shifts_beside_the_defect_if_it_were_alone,_with_no_background_or_free_carriers,_as_a_point_charge_in_the_film's_calculated_static_permittivity_eV": -0.19, "mean_seconds_for_one_hole_on_16_vCPUs,_with_the_last_two_starting_from_r²SCAN's_orbitals": {"the start in PBEsol": 176, "r²SCAN": 276, "LAK": 402, "HSE06": 2153}, "run_times": ["r²SCAN ground state, with core levels and field gradients, in VASP, 2 runs (171 to 172 atoms): 719 to 983 s each on 16 vCPUs (AMD EPYC).", "single points with a core hole in r²SCAN, then LAK, then HSE06, in VASP, 3 runs (172 atoms): 2,683 to 3,217 s each on 16 vCPUs (AMD EPYC, Intel Xeon).", "LAK ground state, with core levels and field gradients, in VASP (172 atoms): 829 s on 16 vCPUs (AMD EPYC).", "HSE06 ground state, with core levels and field gradients, in VASP (172 atoms): 2,600 s on 16 vCPUs (AMD EPYC)."]}